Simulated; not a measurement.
{"material": "amorphous Al₈₃Lu₁₂Si₅ oxide", "nominal_atomic_percent": {"Al": 32.87, "Lu": 4.75, "O": 60.4, "Si": 1.98}, "how_its_cells_were_made": "The learned potential PET-MAD-S 1.6 cooled 6 melts of about 101 atoms (starting temperature 3100 to 3400 K) at 68 to 76 K/ps, with its pressure corrected to DFT's, to 45% of their starting temperature, and then to 300 K in a few ps. VASP, in r²SCAN+rVV10 without spin, then relaxed each glass's atoms and volume at 0 K. Springs kept the hot anions from pairing. So fast a quench leaves more disorder than a real glass has, and the composition may really crystallise or unmix.", "cell": "Number 4 of 6. One cell's values scatter about the glass's.", "atoms_in_the_cell": {"Al": 34, "Lu": 4, "O": 61, "Si": 2}, "structure": {"method": "A learned potential's quench, last relaxed in r²SCAN+rVV10 by our DFT code.", "cubic_cell_side_angstrom": 10.426, "positions_angstrom": {"Al": [[1.77, 7.75, 9.74], [6.72, 4.8, 5.79], [8.21, 2.43, 7.4], [1.06, 2.21, 7.51], [5.53, 9.26, 6.03], [8.95, 5.75, 4.21], [4.77, 4.86, 7.98], [8.09, 2.02, 4.75], [6.66, 9.21, 0.79], [1.81, 9.24, 4.96], [1.82, 5.14, 8.25], [2.04, 4.8, 3.17], [8.91, 9.81, 5.98], [3.39, 7.71, 7.48], [9.01, 8.48, 3.1], [1.86, 9.92, 2.05], [6.31, 3.73, 10.29], [0.94, 7.46, 2.51], [0.2, 5.36, 0.49], [1.61, 2.54, 1.35], [4.18, 9.26, 0.06], [9.18, 7.88, 9.75], [8.54, 0.13, 9.07], [6.97, 7.21, 6.92], [6.69, 10.12, 3.62], [5.19, 4.73, 3.0], [7.83, 3.49, 2.16], [2.3, 1.89, 4.32], [9.5, 2.96, 9.9], [5.58, 0.9, 8.71], [7.49, 6.38, 1.62], [0.58, 9.23, 7.68], [3.23, 0.36, 7.2], [3.76, 2.79, 9.33]], "Lu": [[4.99, 2.28, 5.52], [4.32, 7.58, 2.82], [4.76, 1.61, 1.69], [9.38, 0.65, 1.77]], "O": [[5.18, 0.32, 6.92], [5.19, 7.85, 7.01], [9.26, 9.65, 7.77], [9.38, 1.15, 10.19], [7.07, 5.54, 0.03], [2.0, 8.17, 1.14], [3.39, 8.38, 9.23], [5.54, 2.15, 10.05], [0.27, 8.68, 9.52], [7.64, 8.14, 2.06], [1.6, 7.76, 7.74], [5.68, 9.96, 9.85], [7.33, 1.17, 8.3], [2.14, 3.34, 8.5], [8.86, 1.18, 6.04], [9.83, 2.55, 8.15], [7.71, 6.22, 5.41], [8.11, 9.22, 10.18], [1.01, 0.92, 1.43], [5.21, 8.19, 1.03], [1.47, 5.98, 9.8], [3.97, 2.2, 3.58], [3.54, 10.22, 1.43], [7.47, 3.22, 5.97], [0.98, 5.72, 2.09], [7.34, 8.86, 6.25], [3.14, 9.18, 6.24], [2.19, 8.04, 3.69], [9.69, 4.37, 4.86], [8.42, 9.81, 4.05], [1.81, 5.13, 4.83], [6.01, 6.24, 2.63], [9.54, 4.82, 9.52], [4.74, 3.19, 7.46], [0.54, 5.0, 7.1], [10.42, 9.15, 2.29], [9.87, 7.13, 3.7], [1.43, 0.44, 7.68], [1.63, 3.07, 3.04], [3.17, 2.64, 0.63], [1.87, 0.19, 3.81], [8.64, 2.26, 3.11], [8.3, 5.11, 2.66], [5.41, 9.08, 4.23], [7.48, 3.89, 8.56], [6.18, 5.6, 7.24], [6.02, 3.56, 1.92], [3.08, 1.47, 5.87], [3.74, 1.03, 8.78], [6.7, 0.19, 1.92], [0.35, 3.51, 0.64], [6.55, 1.21, 4.47], [0.23, 9.22, 5.79], [4.73, 4.45, 9.68], [1.03, 2.74, 5.77], [9.35, 6.75, 0.68], [3.61, 5.43, 2.77], [8.01, 3.13, 0.5], [3.36, 5.88, 7.67], [5.52, 4.31, 4.66], [8.17, 6.85, 8.44]], "Si": [[0.67, 4.35, 5.65], [8.06, 5.32, 9.13]]}}, "density": {"method": "The volume that VASP's r²SCAN+rVV10 gave after the learned potential's quench.", "known_error": "It was 4% from the measured density (root mean square) in 45 oxide glasses and dense films.", "g_per_cm3": 3.88}, "thermal_conductivity": {"method": "Calculated by the harmonic theory of Allen and Feldman, in r²SCAN+rVV10 without spin, by our plane-wave PAW DFT code. That relaxed the cell's atoms again at its volume, to 0.003 eV/Å, and found its force constants by perturbation theory, at 500 eV and Γ. They were interpolated to 4×4×4 wavevectors, with the long-ranged forces of the Born charges. A mode's diffusivity sums its couplings to the others by the heat flux, and we gave that sum's delta function a Gaussian's standard deviation of 1.5 meV, which is four spacings of the lower half of the modes. The modes have Bose–Einstein statistics, and the structure is frozen at every temperature. Anharmonicity, the long free paths of sound waves, any electrons' heat and a film's interfaces are left out.", "known_error": "It usually reads low, and it failed its check on films. For about 55 bulk oxide glasses at room temperature, it gave a median 0.8 of the measured value, and 0.65 to 1.1 for eight in ten. About a quarter of those were measured as diffusivities, which we multiplied by our own heat capacities. For 19 oxide and nitride films the median was 0.8 too, but that range was 0.5 to 1.6, and it predicted the changes between one laboratory's films no better than assuming none. In–Zn and In–Ga–Zn oxides read 0.45 to 0.75, and no oxide of Hf or Zr could be checked. Other temperatures are nearly unchecked, and the cold values can be much lower still, as Si₃N₄'s was at 100 K.", "at_300_k_w_per_m_k": 1.22, "along_x_y_and_z_at_300_k_w_per_m_k": [1.25, 1.2, 1.22], "by_temperature_w_per_m_k": {"100 K": 0.444, "150 K": 0.722, "200 K": 0.939, "250 K": 1.1, "300 K": 1.22, "400 K": 1.38, "500 K": 1.47, "600 K": 1.52}}, "dielectric_response": {"method": "Perturbation theory in r²SCAN+rVV10 by our DFT code, on a shifted 2×2×2 mesh, with the ions' part from the harmonic modes at Γ. One soft mode can dominate that part in a cell.", "known_error": "These weren't themselves checked against measurements. In 356 oxide cells both constants were a median 2% above those of a method in VASP, whose static constant erred by about 25% against measured oxides. That one was 1.6 to 1.8 times too high for five of nine films with much La or Zr, and only 0.4 to 0.6 of the four highest measured constants, those of Nb₂O₅, SrTa₂O₆, LaLuO₃ and a bismuth borate.", "electronic_dielectric_constant": 2.88, "static_dielectric_constant": 8.89, "mean_born_charges_e": {"Al": 2.76, "Lu": 3.48, "O": -1.87, "Si": 3.09}}, "run_times": ["r²SCAN+rVV10 relaxation, perturbation theory with a field and Allen–Feldman sums in our DFT code (101 atoms): 393 s on 16 vCPUs (AMD EPYC)."]}